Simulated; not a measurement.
{"material": "amorphous SiO₂/largely crystalline HfO₂ with an oxide layer of 75% Nb and 25% Al", "family": "dipole layers between amorphous silica and largely crystalline hafnia", "design": {"dopant": "Nb", "codopant": "Al", "share": 25}, "added_cations_1e14_per_cm2": {"Al": 1.81, "Nb": 5.44}, "method": "Learned potentials made this structure. NEP89 quenched the two films, and PET-MAD relaxed them, and then, with every mass set to 25 u, melted the middle of the stack at 5000 K, held it at 3200 K for 4.5 ps, cooled it to 1400 K in 9 ps and then to 100 K, and relaxed it. r²SCAN at 500 eV (PAW, Γ point, dipole correction) then relaxed it for up to 12 steps, towards 0.12 eV/Å. Atoms tagged 0 stayed where the potentials put them, and those tagged 2 moved as one body. The undoped stacks' and crystalline oxides' values were calculated beforehand in the DFT code, with the same PAW files. A threshold shift is the vacuum step of a blank, which is the same stack with a layer of HfO₂, less this stack's.", "check_against_measurements": "This method missed its check: for six elements, differences between mean shifts were 0.32 V off, where 0.25 was allowed and predicting no change gives 0.44. That supports a large change's direction, and not its size. The other quantities are unchecked. Measured with Al alone, in other stacks: +40 mV for each 10¹⁴/cm² (Suarez-Segovia et al., IEEE Electron Device Letters), and +0.12 V for 0.56 nm of its oxide (Zheng et al., IEEE Transactions on Electron Devices, 2022). No measured shift was compared for Nb.", "limits": "There is no silicon channel, gate metal or fixed charge, and the layer was put at the interface by hand. The potentials have no explicit long-range electrostatics. PET-MAD's energies favour large dipoles more than r²SCAN's do, so it probably exaggerates differences between layers. The slab's free faces can set its gap. The melt's height is fixed by an assumed volume for each oxide, which the added thickness mostly repeats.", "note": "This is one small glass. Its step scatters from glass to glass by 0.6 to 1.2 V, depending on the layer, so only the mean of many is a prediction. A state's shares are as the DFT code divides it among the atoms, and another division would give other shares.", "zero_of_the_shifts": "The blank only adds HfO₂ to HfO₂, which should shift nothing, yet its vacuum step lies 0.26 ± 0.05 V from that of the stack with no layer, for an unknown cause. So the zero of these shifts is unsure by about that much, and those from the blank were mostly more negative than the measured ones. This layer's mean shift is negative from the blank and positive from the stack with no layer, so the calculation doesn't show which way it moves a threshold.", "threshold_shift_of_all_cells_V": {"mean": -0.023, "standard_error": 0.067, "cells": 127, "mean_from_the_stack_with_no_layer": 0.238}, "r2SCAN": {"vacuum_step_hafnia_less_silica_eV": -0.883, "slab_gap_eV": 2.724, "highest_filled_state_shares": {"O": 0.95, "Si": 0.0, "Hf": 0.05, "Nb": 0.0, "Al": 0.0}, "lowest_empty_state_shares": {"O": 0.31, "Si": 0.01, "Hf": 0.02, "Nb": 0.66, "Al": 0.0}, "threshold_shift_V": 0.109, "largest_force_left_eV_per_angstrom": 0.106, "dopants": {"Al": {"effective_coordination_number": 5.01, "oxygen_bond_angstrom": 1.863, "share_of_its_oxygens_on_Si": 0.27, "share_of_its_oxygens_on_Hf": 0.64}, "Nb": {"effective_coordination_number": 4.89, "oxygen_bond_angstrom": 1.938, "share_of_its_oxygens_on_Si": 0.22, "share_of_its_oxygens_on_Hf": 0.61}}, "Si_O_Si_bridges": 44, "oxygens_on_one_Si": 8, "O_O_bonds": 0}, "structure_from_the_learned_potentials": {"cell_angstrom": [10.5, 10.5, 30.0], "elements": "O O O O O O Si O O O O Si O Si O O O O O O Si Si O O O Si O O Si Si O O Si O O O Si Si O O O Si O Si O Si O O O O O Si Si Si O O Si Si O Si O Si O Si O O O Si O O O Si O O O Hf O O O Hf Hf Hf O O O Hf Hf O O O O O O O O O O O Hf O O Hf O Hf O Hf O O Hf Hf O O Hf O O Hf Hf Hf O O O O O Hf Hf Hf O O O O O O Hf O O O Hf Hf O O Hf Hf O O O Nb Nb O O Nb O O O O Nb O O O Nb O O O O Nb O O O O Al Al", "tags": "10001101011011010100010001101011110100110100101110011000110110110010001012112222121121221212222111111221211221212112211222212111121221121112221211111111111111111111111111", "positions_angstrom": [[2.865, 3.535, 14.681], [0.661, 9.747, 8.455], [6.392, 0.08, 6.19], [7.056, 6.276, 8.08], [9.299, 1.418, 12.178], [6.592, 4.284, 9.863], [3.548, 4.322, 8.702], [0.907, 2.977, 12.402], [1.014, 5.761, 5.832], [1.502, 9.274, 10.941], [4.949, 0.627, 13.362], [2.032, 4.522, 6.131], [4.85, 6.058, 12.44], [6.703, 9.373, 10.201], [0.21, 8.219, 6.337], [8.786, 2.187, 9.753], [8.786, 9.761, 7.18], [3.691, 5.348, 9.96], [6.623, 9.384, 8.604], [3.448, 2.837, 9.349], [7.683, 5.137, 9.011], [5.291, 9.675, 12.718], [4.848, 4.446, 7.732], [6.923, 8.059, 6.254], [3.56, 4.6, 5.479], [10.318, 5.965, 9.771], [4.732, 3.633, 11.671], [0.083, 6.417, 8.243], [1.522, 10.333, 9.737], [8.781, 2.547, 8.204], [7.345, 8.016, 10.815], [2.416, 5.052, 12.209], [2.797, 8.003, 13.969], [7.146, 9.112, 20.446], [0.452, 0.403, 6.077], [10.282, 5.338, 12.807], [10.4, 6.648, 6.633], [6.131, 1.59, 6.757], [0.574, 4.63, 10.336], [9.539, 8.753, 12.304], [1.228, 3.154, 5.682], [0.902, 4.523, 11.94], [7.602, 1.926, 7.317], [0.953, 1.858, 6.643], [0.344, 7.107, 10.747], [5.069, 4.354, 6.126], [8.742, 5.789, 10.028], [5.345, 9.702, 11.059], [6.774, 2.063, 11.395], [2.431, 1.623, 7.252], [10.278, 2.245, 7.697], [0.419, 1.484, 12.083], [8.185, 1.402, 11.011], [3.51, 1.493, 8.445], [5.62, 2.829, 5.805], [5.017, 1.381, 7.911], [7.955, 8.247, 12.315], [6.349, 3.622, 11.334], [8.871, 6.285, 6.147], [3.91, 5.073, 11.57], [0.894, 1.114, 10.56], [7.275, 6.494, 6.488], [6.835, 9.184, 13.098], [0.536, 8.29, 11.789], [2.263, 4.556, 7.743], [8.531, 4.134, 8.072], [7.889, 10.409, 10.568], [10.399, 9.663, 7.009], [6.222, 5.468, 5.733], [3.064, 0.186, 9.254], [1.465, 7.921, 13.06], [7.186, 9.444, 7.069], [8.714, 4.013, 15.095], [4.07, 10.249, 24.509], [7.669, 1.308, 20.849], [5.878, 0.297, 20.317], [9.306, 2.602, 22.507], [7.566, 7.809, 24.463], [7.572, 10.251, 24.511], [5.817, 3.85, 24.091], [7.633, 5.622, 19.036], [7.568, 1.191, 22.986], [2.079, 1.54, 18.749], [9.391, 4.82, 17.939], [4.067, 2.556, 24.458], [4.483, 2.174, 14.537], [4.072, 6.436, 22.985], [9.319, 0.072, 22.697], [8.867, 7.239, 18.551], [4.066, 4.999, 24.517], [4.553, 9.143, 20.348], [2.312, 2.596, 22.506], [0.572, 4.996, 24.521], [9.314, 7.85, 22.506], [5.821, 0.073, 22.694], [3.591, 4.122, 19.689], [2.4, 9.051, 15.206], [5.784, 2.155, 15.983], [9.285, 2.637, 20.434], [8.031, 4.074, 20.121], [5.468, 3.972, 14.403], [5.821, 9.101, 24.083], [5.815, 2.599, 22.503], [0.559, 5.515, 19.076], [7.567, 5.0, 24.521], [0.673, 0.217, 19.166], [5.893, 6.686, 19.096], [0.562, 2.554, 24.462], [9.316, 3.85, 24.096], [2.697, 8.284, 20.454], [5.82, 5.32, 22.701], [4.101, 1.329, 20.851], [7.569, 6.439, 22.991], [7.618, 6.706, 20.867], [2.979, 1.115, 15.532], [2.323, 9.098, 24.084], [0.573, 6.433, 22.989], [8.084, 0.73, 17.689], [9.695, 1.719, 18.635], [2.328, 7.845, 22.499], [7.561, 2.557, 24.464], [4.076, 7.806, 24.457], [9.32, 5.324, 22.709], [2.512, 2.609, 20.3], [4.069, 1.187, 22.984], [9.135, 8.251, 20.403], [10.493, 6.57, 20.642], [0.678, 9.105, 20.499], [0.55, 1.334, 20.883], [0.577, 7.804, 24.455], [0.626, 3.851, 20.134], [2.32, 5.318, 22.698], [9.32, 9.102, 24.089], [8.258, 9.81, 16.347], [6.322, 0.651, 18.467], [0.57, 10.245, 24.514], [4.117, 5.781, 18.803], [9.505, 8.436, 16.977], [8.212, 2.568, 16.792], [2.317, 0.07, 22.695], [0.568, 1.186, 22.988], [2.318, 3.849, 24.091], [4.153, 6.755, 20.879], [5.822, 7.848, 22.499], [0.326, 4.943, 15.3], [6.823, 3.807, 15.946], [9.064, 5.786, 14.254], [6.497, 4.654, 17.54], [0.288, 1.955, 15.806], [2.336, 8.318, 17.086], [4.118, 8.63, 13.259], [0.838, 7.2, 17.213], [3.688, 4.978, 16.958], [0.988, 0.561, 13.347], [10.056, 3.62, 16.565], [3.894, 7.522, 17.377], [2.339, 9.384, 18.636], [9.315, 9.708, 18.759], [2.353, 4.915, 15.709], [1.277, 4.169, 17.353], [9.393, 7.238, 15.323], [7.18, 4.418, 12.433], [7.076, 5.651, 14.97], [1.317, 0.516, 15.249], [2.852, 6.593, 14.802], [2.292, 6.659, 19.231], [0.582, 9.887, 16.728], [7.925, 6.804, 13.02], [6.149, 5.408, 13.449], [5.866, 7.77, 20.622]]}, "structure_after_r2SCAN": {"cell_angstrom": [10.5, 10.5, 30.0], "elements": "O O O O O O Si O O O O Si O Si O O O O O O Si Si O O O Si O O Si Si O O Si O O O Si Si O O O Si O Si O Si O O O O O Si Si Si O O Si Si O Si O Si O Si O O O Si O O O Si O O O Hf O O O Hf Hf Hf O O O Hf Hf O O O O O O O O O O O Hf O O Hf O Hf O Hf O O Hf Hf O O Hf O O Hf Hf Hf O O O O O Hf Hf Hf O O O O O O Hf O O O Hf Hf O O Hf Hf O O O Nb Nb O O Nb O O O O Nb O O O Nb O O O O Nb O O O O Al Al", "tags": "10001101011011010100010001101011110100110100101110011000110110110010001012112222121121221212222111111221211221212112211222212111121221121112221211111111111111111111111111", "positions_angstrom": [[3.076, 3.526, 14.475], [0.661, 9.747, 8.455], [6.392, 0.08, 6.19], [7.056, 6.276, 8.08], [9.375, 1.405, 12.178], [6.599, 4.261, 9.848], [3.548, 4.322, 8.702], [0.981, 2.978, 12.355], [1.014, 5.761, 5.832], [1.511, 9.284, 10.927], [5.107, 0.606, 13.329], [2.032, 4.522, 6.131], [5.009, 6.009, 12.406], [6.817, 9.372, 10.182], [0.21, 8.219, 6.337], [8.815, 2.213, 9.757], [8.786, 9.761, 7.18], [3.764, 5.327, 9.963], [6.623, 9.384, 8.604], [3.448, 2.837, 9.349], [7.683, 5.137, 9.011], [5.418, 9.671, 12.66], [4.848, 4.446, 7.732], [6.923, 8.059, 6.254], [3.56, 4.6, 5.479], [10.341, 5.943, 9.761], [4.807, 3.579, 11.693], [0.083, 6.417, 8.243], [1.528, 10.333, 9.72], [8.781, 2.547, 8.204], [7.43, 7.996, 10.787], [2.507, 5.052, 12.179], [2.944, 7.996, 13.837], [7.622, 9.159, 20.239], [0.452, 0.403, 6.077], [10.371, 5.352, 12.714], [10.4, 6.648, 6.633], [6.131, 1.59, 6.757], [0.644, 4.62, 10.284], [9.604, 8.662, 12.317], [1.228, 3.154, 5.682], [1.001, 4.516, 11.879], [7.602, 1.926, 7.317], [0.953, 1.858, 6.643], [0.407, 7.094, 10.702], [5.069, 4.354, 6.126], [8.766, 5.763, 10.028], [5.474, 9.745, 11.017], [6.834, 2.005, 11.383], [2.431, 1.623, 7.252], [10.278, 2.245, 7.697], [0.494, 1.483, 12.045], [8.266, 1.38, 11.004], [3.51, 1.493, 8.445], [5.62, 2.829, 5.805], [5.017, 1.381, 7.911], [8.025, 8.172, 12.298], [6.423, 3.572, 11.317], [8.871, 6.285, 6.147], [4.021, 5.046, 11.569], [0.904, 1.127, 10.505], [7.275, 6.494, 6.488], [6.937, 9.144, 13.066], [0.598, 8.255, 11.762], [2.263, 4.556, 7.743], [8.531, 4.134, 8.072], [8.035, 10.384, 10.513], [10.399, 9.663, 7.009], [6.222, 5.468, 5.733], [3.064, 0.186, 9.254], [1.567, 7.893, 13.002], [7.186, 9.444, 7.069], [8.894, 3.925, 15.023], [4.566, 10.292, 24.248], [8.173, 1.347, 20.53], [6.324, 0.353, 20.094], [9.802, 2.645, 22.247], [8.062, 7.852, 24.203], [8.068, 10.294, 24.251], [6.313, 3.893, 23.831], [8.068, 5.658, 18.882], [8.065, 1.234, 22.726], [2.583, 1.573, 18.499], [9.748, 4.857, 17.792], [4.564, 2.599, 24.198], [4.71, 2.221, 14.418], [4.568, 6.479, 22.725], [9.815, 0.115, 22.437], [9.359, 7.265, 18.398], [4.562, 5.042, 24.256], [5.009, 9.193, 20.153], [2.808, 2.639, 22.246], [1.068, 5.039, 24.26], [9.81, 7.893, 22.245], [6.317, 0.116, 22.434], [4.038, 4.192, 19.417], [2.655, 9.065, 15.069], [5.969, 2.184, 15.914], [9.781, 2.708, 20.175], [8.467, 4.119, 19.975], [5.714, 4.003, 14.356], [6.318, 9.144, 23.823], [6.311, 2.642, 22.243], [1.02, 5.602, 18.811], [8.063, 5.044, 24.26], [1.179, 0.257, 18.883], [6.39, 6.829, 18.862], [1.058, 2.597, 24.201], [9.812, 3.894, 23.835], [3.174, 8.292, 20.195], [6.317, 5.363, 22.441], [4.577, 1.4, 20.596], [8.065, 6.482, 22.731], [8.123, 6.749, 20.64], [3.216, 1.156, 15.419], [2.819, 9.141, 23.823], [1.069, 6.476, 22.728], [8.495, 0.71, 17.587], [10.196, 1.826, 18.324], [2.824, 7.888, 22.239], [8.058, 2.6, 24.203], [4.572, 7.85, 24.196], [9.816, 5.366, 22.448], [2.974, 2.673, 20.041], [4.565, 1.23, 22.723], [9.608, 8.329, 20.196], [11.094, 6.633, 20.43], [1.178, 9.156, 20.219], [1.026, 1.388, 20.61], [1.074, 7.847, 24.195], [1.093, 3.925, 19.877], [2.817, 5.361, 22.438], [9.816, 9.145, 23.828], [8.715, 9.866, 16.19], [6.686, 0.569, 18.22], [1.066, 10.288, 24.254], [4.686, 5.782, 18.477], [9.929, 8.457, 16.822], [8.411, 2.608, 16.808], [2.813, 0.113, 22.434], [1.064, 1.229, 22.728], [2.814, 3.892, 23.831], [4.618, 6.774, 20.598], [6.318, 7.891, 22.239], [0.506, 4.892, 15.167], [7.002, 3.806, 15.925], [9.258, 5.72, 14.243], [6.643, 4.688, 17.545], [0.506, 1.92, 15.631], [2.819, 8.23, 16.928], [4.237, 8.604, 13.085], [1.209, 7.182, 16.998], [3.96, 4.99, 16.706], [1.153, 0.54, 13.237], [10.288, 3.533, 16.472], [4.444, 7.533, 17.021], [2.873, 9.405, 18.382], [9.736, 9.779, 18.612], [2.57, 4.89, 15.536], [1.573, 4.125, 17.151], [9.614, 7.211, 15.236], [7.324, 4.352, 12.366], [7.309, 5.623, 14.977], [1.597, 0.499, 15.117], [3.032, 6.614, 14.69], [2.817, 6.753, 18.817], [0.98, 9.916, 16.659], [7.949, 6.728, 13.004], [6.409, 5.459, 13.376], [6.322, 7.85, 20.382]]}, "run_times": ["melt and quench of 2 cells with the learned potential PET-MAD, 64 runs (170 atoms): 2,141 to 6,332 s each on 4 vCPUs (AMD EPYC, Intel Xeon).", "r²SCAN relaxation, 128 runs (170 atoms): 119 to 1,205 s each on 16 vCPUs (AMD EPYC, Intel Xeon).", "HSE06 single point, 4 runs (170 atoms): 407 to 812 s each on 16 vCPUs (AMD EPYC)."]}